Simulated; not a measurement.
{"formula": "LiLa2RuO6", "space_group": "P2_1/c", "property": "phonon spectrum", "method": {"name": "harmonic phonons by finite displacements in r²SCAN", "program": "The DFT code for the forces and phonopy 4.13 for the interpolation, with our own scripts for the force constants and sums", "known_error": "In our tests of r²SCAN on magnetic insulators, mostly with a U, the highest optical frequency at Γ, without any longitudinal shift, was typically 1% from the measured one and at worst 35% (17 crystals), and the entropy, which lacks the spins' part, up to 22% too low (4)."}, "notes": ["The force constants are from frozen waves at 8 distinct wavevectors, on a superlattice that is at least 11 Å across.", "Its magnetic state has less symmetry than its space group, as has any distortion that comes with it, which can split modes, and where it makes two kinds of one named point, the softer is listed.", "The LO–TO splitting is from Born charges and ε∞ found by perturbation theory with PBEsol+U, on the crystal as relaxed in PBEsol+U, with a U of 3.5 eV on Ru, so the longitudinal modes and the highest frequency are less sure than the rest.", "The sums over the modes are given whether or not the crystal survives to each temperature, and leave out anharmonicity, thermal expansion and the spins' part.", "An instability between the calculated wavevectors could be missed, as could a weak one to a uniform strain.", "The Debye temperature is that of a Debye spectrum with the same mean frequency, and can lie far from the usual one, which rests on the sound waves.", "The dispersion's lines are in the reciprocal axes of the conventional cell, and run from Γ up to the wave that doubles the primitive cell. A point with * is interpolated, which is least sure for the lowest branches, and can make a real mode imaginary. At ζ = 0 the longitudinal modes have their shift for that direction. The moments make some equivalent directions unlike. Each line is only one of those, and its indices don't say which.", "Wavevectors q are in the reciprocal axes of the conventional cell.", "The remaining notes are on the crystal's structure and ground state.", "r²SCAN can choose the wrong magnetic order, or give one to a crystal that really has none."], "caution": "The crystal's structure or ground state is in some doubt; see the notes after the results.", "structure": {"cell": {"a": 5.548, "b": 5.648, "c": 9.599, "beta": 125.25}, "sites": [["Li", "2a", 0, 0, 0], ["La", "4e", 0.2404, 0.047, 0.7489], ["Ru", "2d", 0.5, 0, 0.5], ["O", "4e", 0.1769, 0.1981, 0.4589], ["O", "4e", 0.2604, 0.7184, 0.4565], ["O", "4e", 0.338, 0.0195, 0.2582]], "relaxed_in": "r²SCAN", "starting_structure": "a measured one from the Crystallography Open Database"}, "values": {"has_imaginary_modes": false, "highest_frequency_cm-1": 684, "optical_frequencies_at_gamma_cm-1": [76, 89, 95, 103, 107, 129, 135, 141, 153, 157, 157, 157, 172, 175, 177, 187, 189, 197, 241, 278, 278, 280, 281, 290, 293, 304, 308, 314, 315, 329, 332, 342, 360, 366, 366, 373, 374, 381, 395, 403, 407, 410, 431, 434, 464, 520, 533, 538, 547, 550, 561, 567, 570, 610, 619, 670, 684], "frequencies_at_zone_boundary_cm-1": {"q = (1/2, 1/2, 1/2)": [57, 57, 73, 74, 93, 94, 101, 102, 104, 105, 129, 130, 164, 165, 174, 174, 191, 192, 201, 202, 233, 234, 282, 282, 283, 283, 286, 286, 302, 303, 320, 322, 332, 332, 347, 347, 363, 364, 380, 381, 388, 390, 403, 403, 435, 436, 462, 463, 544, 545, 558, 558, 566, 567, 606, 607, 618, 618, 668, 672], "q = (0, 0, 1/2)": [62, 62, 64, 64, 103, 103, 110, 110, 120, 121, 127, 127, 156, 157, 164, 165, 188, 188, 201, 201, 212, 212, 270, 270, 289, 290, 299, 299, 308, 309, 314, 314, 329, 331, 354, 354, 370, 370, 377, 378, 403, 403, 406, 407, 449, 450, 452, 452, 530, 530, 546, 546, 557, 557, 571, 571, 656, 656, 678, 678], "q = (1/2, 1/2, 0)": [66, 66, 73, 74, 91, 91, 94, 94, 110, 110, 128, 128, 172, 172, 180, 181, 188, 188, 203, 204, 216, 217, 260, 261, 288, 288, 304, 304, 307, 308, 317, 317, 326, 327, 350, 351, 380, 381, 385, 386, 390, 390, 406, 406, 442, 442, 451, 451, 528, 528, 552, 552, 585, 586, 598, 598, 624, 624, 670, 670], "q = (0, 1/2, 1/2)": [67, 67, 80, 80, 81, 81, 104, 104, 105, 106, 135, 135, 160, 161, 174, 174, 190, 191, 193, 193, 214, 215, 265, 265, 283, 285, 310, 312, 320, 320, 332, 332, 339, 341, 364, 366, 370, 370, 388, 389, 389, 389, 399, 399, 448, 449, 485, 485, 508, 509, 524, 524, 558, 558, 565, 565, 666, 666, 672, 673], "q = (1/2, 0, 0)": [69, 77, 82, 92, 92, 100, 101, 103, 104, 114, 115, 131, 161, 162, 169, 169, 181, 187, 192, 194, 201, 223, 257, 270, 275, 275, 298, 308, 315, 321, 322, 332, 333, 335, 364, 365, 368, 381, 384, 384, 388, 391, 394, 411, 448, 456, 490, 495, 503, 522, 525, 532, 544, 559, 565, 572, 661, 667, 676, 677], "q = (0, 1/2, 0)": [71, 72, 72, 72, 92, 93, 104, 104, 113, 113, 127, 127, 161, 162, 175, 175, 188, 189, 194, 195, 218, 218, 263, 263, 288, 289, 304, 304, 312, 312, 332, 332, 345, 346, 363, 363, 374, 375, 381, 381, 391, 392, 397, 397, 442, 442, 465, 465, 521, 521, 538, 539, 564, 564, 582, 583, 648, 648, 673, 673], "q = (1/2, 0, 1/2)": [72, 72, 79, 79, 88, 88, 104, 104, 120, 120, 129, 129, 165, 165, 167, 168, 180, 180, 194, 194, 213, 214, 257, 257, 291, 292, 297, 298, 306, 307, 321, 321, 338, 338, 366, 366, 370, 371, 381, 381, 392, 392, 401, 402, 455, 456, 463, 463, 512, 512, 551, 551, 562, 562, 581, 581, 652, 652, 676, 676]}, "dispersion_cm-1": {"(ζ, 0, 0)": {"ζ = 0": [0, 0, 0, 76, 89, 95, 103, 107, 129, 135, 141, 153, 157, 157, 168, 175, 177, 187, 189, 197, 204, 241, 278, 278, 281, 281, 290, 293, 307, 308, 315, 329, 332, 339, 342, 360, 366, 368, 373, 380, 395, 403, 407, 410, 430, 434, 464, 481, 520, 533, 538, 550, 550, 562, 567, 610, 619, 652, 670, 684], "ζ = 1/4*": [55, 63, 68, 81, 94, 96, 100, 113, 116, 123, 126, 135, 159, 160, 164, 174, 180, 181, 193, 194, 201, 228, 264, 268, 279, 285, 298, 308, 312, 316, 317, 318, 334, 336, 356, 362, 367, 370, 380, 381, 393, 400, 401, 404, 444, 451, 461, 487, 515, 524, 538, 548, 554, 555, 570, 583, 643, 659, 672, 682], "ζ = 1/2": [69, 77, 82, 92, 92, 100, 101, 103, 104, 114, 115, 131, 161, 162, 169, 169, 181, 187, 192, 194, 201, 223, 257, 270, 275, 275, 298, 308, 315, 321, 322, 332, 333, 335, 364, 365, 368, 381, 384, 384, 388, 391, 394, 411, 448, 456, 490, 495, 503, 522, 525, 532, 544, 559, 565, 572, 661, 667, 676, 677]}, "(0, ζ, 0)": {"ζ = 0": [0, 0, 0, 77, 89, 95, 103, 107, 129, 135, 141, 153, 157, 157, 172, 173, 175, 184, 189, 197, 206, 241, 278, 279, 280, 281, 290, 304, 307, 314, 314, 315, 332, 334, 342, 365, 366, 373, 373, 381, 388, 403, 407, 410, 431, 432, 464, 469, 520, 533, 538, 547, 561, 567, 570, 610, 615, 643, 670, 684], "ζ = 1/4*": [43, 46, 47, 79, 94, 99, 100, 104, 124, 126, 128, 142, 156, 166, 170, 181, 182, 185, 190, 196, 203, 232, 269, 269, 283, 288, 300, 302, 312, 316, 324, 327, 329, 338, 355, 363, 369, 371, 381, 384, 385, 399, 403, 407, 436, 438, 462, 469, 521, 526, 534, 545, 565, 565, 569, 606, 629, 644, 669, 682], "ζ = 1/2": [71, 72, 72, 72, 92, 93, 104, 104, 113, 113, 127, 127, 161, 162, 175, 175, 188, 189, 194, 195, 218, 218, 263, 263, 288, 289, 304, 304, 312, 312, 332, 332, 345, 346, 363, 363, 374, 375, 381, 381, 391, 392, 397, 397, 442, 442, 465, 465, 521, 521, 538, 539, 564, 564, 582, 583, 648, 648, 673, 673]}, "(0, 0, ζ)": {"ζ = 0": [0, 0, 0, 76, 89, 95, 103, 107, 129, 135, 141, 154, 157, 157, 170, 175, 177, 187, 189, 197, 202, 241, 278, 278, 280, 281, 290, 293, 306, 308, 314, 322, 329, 342, 343, 360, 366, 373, 373, 381, 395, 403, 407, 410, 429, 434, 464, 467, 520, 533, 538, 550, 550, 567, 567, 610, 619, 653, 670, 684], "ζ = 1/4*": [34, 35, 58, 78, 82, 93, 107, 113, 124, 129, 135, 146, 155, 157, 167, 168, 182, 190, 194, 202, 203, 230, 274, 274, 285, 285, 294, 298, 304, 310, 314, 319, 328, 336, 349, 357, 368, 372, 375, 380, 398, 404, 407, 409, 436, 439, 461, 463, 524, 536, 537, 549, 551, 565, 568, 586, 642, 655, 673, 683], "ζ = 1/2": [62, 62, 64, 64, 103, 103, 110, 110, 120, 121, 127, 127, 156, 157, 164, 165, 188, 188, 201, 201, 212, 212, 270, 270, 289, 290, 299, 299, 308, 309, 314, 314, 329, 331, 354, 354, 370, 370, 377, 378, 403, 403, 406, 407, 449, 450, 452, 452, 530, 530, 546, 546, 557, 557, 571, 571, 656, 656, 678, 678]}}, "density_of_states": {"bin_width_cm-1": 40, "percent_of_modes": [0, 6, 10, 4, 12, 4, 3, 11, 7, 12, 3, 6, 1, 7, 5, 1, 5, 1]}, "mean_frequency_cm-1": 323, "mean_frequency_by_element_cm-1": {"Li": 342, "La": 124, "Ru": 264, "O": 396}, "debye_temperature_of_the_mean_frequency_K": 619, "widest_gap_cm-1": 18, "branch_groups": [{"branches": 22, "range_cm-1": [0, 241], "kinetic_energy_percent": {"La": 52, "O": 30, "Ru": 17}}, {"branches": 22, "range_cm-1": [255, 411], "kinetic_energy_percent": {"O": 68, "Li": 24}}, {"branches": 4, "range_cm-1": [429, 495], "kinetic_energy_percent": {"O": 92}}, {"branches": 12, "range_cm-1": [503, 684], "kinetic_energy_percent": {"O": 90}}], "zero_point_energy_meV_per_atom": 60.0, "vibrational_free_energy_meV_per_atom": {"50 K": 60, "100 K": 58, "200 K": 48, "298 K": 29, "600 K": -64, "1000 K": -243}, "vibrational_entropy_J_per_K_mol_atoms": {"50 K": 1.6, "100 K": 5.6, "200 K": 14.1, "298 K": 21.4, "600 K": 36.8, "1000 K": 49.0}, "isochoric_heat_capacity_J_per_K_mol_atoms": {"50 K": 3.4, "100 K": 8.6, "200 K": 16.2, "298 K": 19.9, "600 K": 23.4, "1000 K": 24.4}, "isochoric_specific_heat_at_298_K_J_per_g_K": 0.413, "mean_on_site_force_constant_N_per_m": {"Li": 50, "La": 168, "Ru": 580, "O": 170}, "rms_displacement_along_one_axis_at_298_K_Å": {"Li": 0.117, "La": 0.079, "Ru": 0.062, "O": 0.088}, "rms_displacement_along_one_axis_at_0_K_Å": {"Li": 0.087, "La": 0.035, "Ru": 0.031, "O": 0.058}, "rms_displacement_by_axis_at_298_K_Å": {"Li": {"a": 0.119, "b": 0.121, "c": 0.111}, "La": {"a": 0.08, "b": 0.083, "c": 0.075}, "Ru": {"a": 0.061, "b": 0.065, "c": 0.06}, "O": {"a": 0.086, "b": 0.091, "c": 0.086}}}, "ground_state": {"method": "r²SCAN", "program": "dft", "energy_above_hull_meV_per_atom": 0, "magnetic_order": "antiferromagnetic"}, "notes_on_the_results": {"notes": ["The optical frequencies at Γ are without the shift of the longitudinal modes, which takes none above the highest.", "The zone's boundary is listed only where a wave doubles the cell. The softest mode there has 82% of its kinetic energy on La. La moves furthest.", "The forces are those of its calculated antiferromagnetic order at 0 K.", "The remaining notes are on the crystal's structure and ground state.", "Without a U, the gap in r²SCAN of a compound with moments on an open d shell can be several times too narrow.", "The ground state leaves out spin–orbit coupling, which is strong on Ru, and can change or remove the moments, and with them the order and any gap."]}, "run_times": {"this_property": ["r²SCAN single point, 289 runs (spin-polarised): from 26 s (40 atoms, 4×4×4 k-mesh) to 1.9 min (80 atoms, 32 k-points) on 16 vCPUs, summing to 5.3 h.", "PBEsol+U single point, 2 runs (40 atoms, spin-polarised): 14 s (16 k-points) and 37 s (90 k-points) on 16 vCPUs (AMD EPYC).", "PBEsol+U relaxation (40 atoms, 16 k-points, spin-polarised, 6 steps): 24 s on 16 vCPUs (AMD EPYC).", "PBEsol+U single point with band energies, 2 runs (40 atoms, 90 k-points, spin-polarised): 51 s (bands at 34 k-points) and 59 s (bands at 89 k-points) on 16 vCPUs (AMD EPYC).", "PBEsol+U DFPT permittivity and Born charges with their ground state (40 atoms, 48 k-points, further k-points of its own for the field's response, spin-polarised): 2.4 min on 16 vCPUs (AMD EPYC).", "phonopy, phonon spectrum and thermal properties from given force constants (20 atoms): 9 s on 4 vCPUs (AMD EPYC).", "phonopy, phonon density of states from given force constants (20 atoms): 4 s on 4 vCPUs (AMD EPYC).", "phonopy, phonon dispersion from given force constants (20 atoms): 2 s on 4 vCPUs (AMD EPYC).", "Together these used 86 vCPU-hours."]}}